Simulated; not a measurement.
{"formula": "GeSe2", "space_group": "I-42d", "property": "a dopant's or impurity's charge states, levels and formation energy", "of": {"defect": "Sc on Ge's site"}, "series": ["Guests on Ge's site in GeSe2 (I-42d)", "Sc on Ge's site in different crystals"], "results": {"r²SCAN+rVV10": {"method": {"name": "r²SCAN+rVV10 supercell at one k-point, searched from several starting structures in PBEsol, corrected for its size, and set against HSE06's band edges, with the energies of the states that are stable or nearly so from a larger supercell of 96 atoms", "program": "VASP 6.6.1 for the supercells and the alignment of the band edges, and our DFT code for the host's permittivities, gap in HSE06 and competing phases, with our own scripts for the search, the relaxations and the size correction", "known_error": "As it's run here, 23 levels of single acceptors were 0.20 eV from measured ones on average, or 48% of their mean depth, and mostly too deep. It gave no value for 1 more, which may be the harder ones. The tests of the method as it's run here weren't blind: the calculation, and our rules for which values count, were refined after results on those cases had been seen, though nothing was fitted to them. With earlier builds and no larger supercell, a blind test missed our pass mark on 15 acceptors, whose depths were 0.20 eV from measured ones on average (75% of the mean depth), and mostly too large. Formation energies were checked only for 8 interstitial 3d metals in Si, and were 0.43 eV (16%) from measured ones on average, and mostly too low.", "formation_energies": "They are VASP's, all lowered by 0.03 eV, which is our DFT code's difference from it on single points at a charge of −1, each with its own elements. That is because VASP's PAW files here are lighter."}, "values": {"host_band_gap_in_HSE06_eV": 2.38, "stable_charges": [1, -1], "transition_levels": [{"charges": "+1/-1", "above_valence_band_eV": 0.44, "below_conduction_band_eV": 1.94}], "formation_energy_with_fermi_level_at_valence_band_top_eV": {"+1": 1.61, "-1": 2.49}, "formation_energy_with_fermi_level_in_mid_gap_eV": 1.3, "growth_for_these_energies": {"favours_the_defect": "most", "chemical_potentials_from_elements_at_0_K_eV": {"Sc": -4.95, "Ge": -0.9}, "in_equilibrium_with": ["elemental Se", "solid Sc₂Se₃ from the Materials Project"]}}, "bader_charges": {"method": "Bader's partition of r²SCAN+rVV10's density in our DFT code, on VASP's structures and spins, in units of e. They are usually much smaller than formal charges.", "by_the_cell's_charge": {"+1": {"guest": 1.77, "atom_that_it_replaces": 1.01, "nearest_neighbours": [{"element": "Se", "count": 6, "mean_charge": -0.56, "in_the_perfect_crystal": -0.5}]}, "−1": {"guest": 1.75, "atom_that_it_replaces": 1.01, "nearest_neighbours": [{"element": "Se", "count": 4, "mean_charge": -0.79, "in_the_perfect_crystal": -0.5}]}}}, "second_code": {"method": "Our DFT code repeated the stable states in r²SCAN+rVV10 as single points on VASP's structures and spins, with its own PAW files and its own energies of the elements. It then searched each for a lower electronic state, with the spin free and the atoms held. The structures, the band edges, any change in a larger supercell and any hydrogen-like estimate are taken from the first calculation, so those aren't checked.", "levels_above_valence_band": {"(+1/−1)": {"VASP_eV": 0.44, "dft_eV": 0.44, "difference_as_percent_of_the_gap": 0.0}}, "formation_energy_from_the_elements_in_mid_gap": {"VASP_eV": -2.71, "dft_eV": -2.75, "difference_as_percent": -1.1}, "search_by_charge": {"+1": "It found no state more than 0.05 eV lower.", "−1": "It found no state more than 0.05 eV lower."}}}, "HSE06": {"method": {"name": "HSE06 supercell at one k-point, with the atoms relaxed from where r²SCAN+rVV10 left them after a search in PBEsol, and corrected for its size, with r²SCAN+rVV10's changes of energy in a larger supercell of 96 atoms", "program": "Our DFT code, after the semilocal runs in VASP 6.6.1, with our own scripts for the search, the relaxations and the size correction", "known_error": "As it's run here, 22 levels of single acceptors were 0.12 eV from measured ones on average, or 29% of their mean depth. It gave no value for 2 more, which may be the harder ones. The tests of the method as it's run here weren't blind: the calculation, and our rules for which values count, were refined after results on those cases had been seen, though nothing was fitted to them."}, "values": {"host_band_gap_eV": 2.45, "stable_charges": [1, -1], "transition_levels": [{"charges": "+1/-1", "above_valence_band_eV": 0.53, "below_conduction_band_eV": 1.92}]}, "second_code": {"method": "For a random sample, VASP repeated this study in HSE06 with its own PAW files, from the same structures of r²SCAN's, which it relaxed. It shares the host's gap, the step from the supercell's k-point to the valence-band top, the permittivity and r²SCAN's changes in a larger supercell. It tried only the spins that r²SCAN had, and made no search for a lower state.", "levels_above_valence_band": {"(+1/−1)": {"dft_eV": 0.53, "VASP_eV": 0.53, "difference_as_percent_of_the_gap": 0.0}}, "formation_energy_from_the_elements_in_mid_gap": {"dft_eV": -2.65, "VASP_eV": -2.66, "difference_as_percent": -0.4}}}, "DD-RSH-CAM": {"method": {"name": "DD-RSH-CAM supercell at one k-point, with the atoms relaxed from where r²SCAN+rVV10 left them after a search in PBEsol, and corrected for its size, with r²SCAN+rVV10's changes of energy in a larger supercell of 96 atoms", "program": "Our DFT code, after the semilocal runs in VASP 6.6.1, with our own scripts for the search, the relaxations and the size correction", "known_error": "As it's run here, 20 levels of single acceptors were 0.53 eV from measured ones on average, or 122% of their mean depth, and mostly too deep. We count that as a miss. It gave no value for 4 more, which may be the harder ones. The tests of the method as it's run here weren't blind: the calculation, and our rules for which values count, were refined after results on those cases had been seen, though nothing was fitted to them."}, "values": {"host_band_gap_eV": 2.85, "stable_charges": [1, -1], "transition_levels": [{"charges": "+1/-1", "above_valence_band_eV": 0.71, "below_conduction_band_eV": 2.14}]}, "second_code": {"method": "For a random sample, VASP repeated this study in DD-RSH-CAM with its own PAW files, from the same structures of r²SCAN's, which it relaxed. It shares the host's gap, the step from the supercell's k-point to the valence-band top, the permittivity and r²SCAN's changes in a larger supercell. It tried only the spins that r²SCAN had, and made no search for a lower state.", "levels_above_valence_band": {"(+1/−1)": {"dft_eV": 0.71, "VASP_eV": 0.73, "difference_as_percent_of_the_gap": 0.9}}}}}, "agreement": "The functionals r²SCAN+rVV10, HSE06 and DD-RSH-CAM agree that this defect can turn positive (a donor level) or negative (an acceptor level), and that it is stable at a charge of +1 and −1. A level counts here however deep it is, and needn't dope the crystal. The one level that can be compared is (+1/−1): r²SCAN+rVV10, HSE06 and DD-RSH-CAM put it 18%, 22% and 25% of the way up their gaps, and differ by 7% of the gap. These results aren't independent: the hybrids start from r²SCAN+rVV10's structures and spins, or from each other's, and try no other charge, and r²SCAN+rVV10 takes HSE06's band edges.", "formation_energy_from_the_elements_in_mid_gap": {"about": "The guest comes from its element at 0 K, and any atom that it replaces returns to its own, so no compound limits their chemical potentials. The Fermi level is in the middle of HSE06's gap, and each method has its own lowest charge there. The elements have r²SCAN's structures and magnetic orders in each method, but for weak moments and moves worth under 0.05 eV, and any change that r²SCAN found in a larger supercell is added in each. Unless it's noted otherwise, the r²SCAN and rev-vdW-DF2 values are VASP's, shifted by our DFT code's difference from it on single points in r²SCAN. The HSE06 value comes from the same code and supercells as its levels, with no dispersion forces. The rev-vdW-DF2 value comes from single points in VASP on r²SCAN's structures and spins, at each charge within 0.5 eV of the lowest in r²SCAN. HSE06's and rev-vdW-DF2's formation energies haven't been checked against measurements. HSE06's value rests on elemental Sc, and a hybrid is poorly suited to a metal with partly filled d bands.", "r²SCAN+rVV10": {"program": "VASP, shifted towards our DFT code", "charge": -1, "energy_eV": -2.75}, "HSE06": {"program": "our DFT code", "charge": -1, "energy_eV": -2.65, "by_charge_with_fermi_level_at_valence_band_top_eV": {"+1": -2.48, "−1": -1.43}}, "rev-vdW-DF2": {"program": "VASP, shifted towards our DFT code", "charge": -1, "energy_eV": -2.37}, "agreement": {"on_the_sign": "they agree", "spread_eV": 0.38, "spread_as_percent_of_the_mean_size": 15}}, "explaining_quantities": {"about": "These are for the first supercell, and the charges that came out stable, except those whose energy is only an estimate. Each functional relaxes from the last one's structure, and stops once it's predicted to gain under 8 meV more (16 in r²SCAN, after its first step), so distances may be a few hundredths of an Å off its own minimum, or still the last one's. One k-point can split bonds that should be equal, by as much as 6% for a soft centre in a narrow gap, and so a splitting of that size doesn't show a real distortion. A guest's move off its site may be false too. Orbitals are Kohn–Sham ones at the supercell's one k-point, which misses the band edges, and count from that functional's own valence-band top with no correction for the cell's charge, so they aren't transition levels. The nearest atoms needn't all be bonded.", "host_band_edges_on_r²SCAN+rVV10's_structure_with_the_mean_potentials_aligned": {"r²SCAN+rVV10": {"valence_band_top_eV": 0.0, "conduction_band_bottom_eV": 1.8}, "HSE06": {"valence_band_top_eV": -0.28, "conduction_band_bottom_eV": 2.09}}, "host_static_permittivity_in_r²SCAN_principal_values": [9.4, 9.4, 10.5], "r²SCAN+rVV10": {"moments_and_shares": "within VASP's atomic spheres", "nearest_atoms_of_the_replaced_atom_Å": {"Se": [2.37, 2.37, 2.37, 2.37]}, "by_charge": {"+1": {"nearest_atoms_Å": {"Se": [2.57, 2.57, 2.8, 2.82, 2.88, 2.92]}, "guest_off_its_site_Å": 1.83, "largest_move_of_a_host_atom_Å": 0.96, "the_cell's_moment_μB": 0, "highest_filled_orbital": {"eV": 0.04, "percent_on_the_guest": 3}, "lowest_empty_orbital": {"eV": 1.62, "percent_on_the_guest": 9}}, "-1": {"nearest_atoms_Å": {"Se": [2.57, 2.57, 2.57, 2.57]}, "guest_off_its_site_Å": 0.01, "largest_move_of_a_host_atom_Å": 0.25, "the_cell's_moment_μB": 0, "highest_filled_orbital": {"eV": -0.06, "percent_on_the_guest": 2}, "lowest_empty_orbital": {"eV": 2.03, "percent_on_the_guest": 14}}}}, "HSE06": {"moments_and_shares": "Hirshfeld's and Voronoi's, in our DFT code", "nearest_atoms_of_the_replaced_atom_Å": {"Se": [2.36, 2.36, 2.36, 2.36]}, "by_charge": {"+1": {"nearest_atoms_Å": {"Se": [2.54, 2.55, 2.83, 2.83, 2.87, 2.89]}, "guest_off_its_site_Å": 1.79, "largest_move_of_a_host_atom_Å": 0.93, "the_cell's_moment_μB": 0, "highest_filled_orbital": {"eV": 0.02, "percent_on_the_guest": 2}, "lowest_empty_orbital": {"eV": 2.26, "percent_on_the_guest": 12}}, "-1": {"nearest_atoms_Å": {"Se": [2.55, 2.55, 2.55, 2.55]}, "guest_off_its_site_Å": 0.01, "largest_move_of_a_host_atom_Å": 0.23, "the_cell's_moment_μB": 0, "highest_filled_orbital": {"eV": -0.08, "percent_on_the_guest": 2}, "lowest_empty_orbital": {"eV": 2.7, "percent_on_the_guest": 10}}}}, "DD-RSH-CAM": {"moments_and_shares": "Hirshfeld's and Voronoi's, in our DFT code", "nearest_atoms_of_the_replaced_atom_Å": {"Se": [2.36, 2.36, 2.36, 2.36]}, "by_charge": {"+1": {"nearest_atoms_Å": {"Se": [2.54, 2.54, 2.82, 2.82, 2.87, 2.89]}, "guest_off_its_site_Å": 1.78, "largest_move_of_a_host_atom_Å": 0.93, "the_cell's_moment_μB": 0, "highest_filled_orbital": {"eV": 0.03, "percent_on_the_guest": 2}, "lowest_empty_orbital": {"eV": 2.66, "percent_on_the_guest": 11}}, "-1": {"nearest_atoms_Å": {"Se": [2.55, 2.55, 2.55, 2.55]}, "guest_off_its_site_Å": 0.01, "largest_move_of_a_host_atom_Å": 0.23, "the_cell's_moment_μB": 0, "highest_filled_orbital": {"eV": -0.07, "percent_on_the_guest": 2}, "lowest_empty_orbital": {"eV": 3.13, "percent_on_the_guest": 9}}}}}, "structure": {"host": {"relaxed_in": "r²SCAN+rVV10", "relaxed_by": "our DFT code", "cell": {"a": 5.793, "c": 9.642}, "sites": [["Ge", "4a", 0, 0, 0], ["Se", "8d", 0.2477, 0.25, 0.125]], "starting_structure": "a calculated one from the Materials Project"}, "defect_in_r²SCAN+rVV10": {"supercell_vectors_Å": [[-11.586, 0.0, 0.0], [0.0, -11.586, 0.0], [-5.793, -5.793, 9.642]], "the_16_nearest_atoms_from_the_guest_by_charge_Å": {"+1": [["Se", 1.9, -1.65, 0.49], ["Se", -1.89, 1.66, 0.48], ["Se", 1.69, 1.23, -1.87], ["Se", -1.69, -1.23, -1.9], ["Se", -0.97, -0.75, 2.6], ["Se", 0.87, 0.81, 2.66], ["Ge", -3.24, 0.2, -0.71], ["Ge", 3.25, -0.18, -0.68], ["Se", 1.43, 4.33, 0.65], ["Se", -4.35, -1.41, 0.64], ["Se", -1.47, -4.38, 0.61], ["Se", 1.49, -1.52, -4.14], ["Se", 4.4, 1.42, 0.64], ["Se", -1.51, 1.5, -4.18], ["Ge", 0.01, -2.62, 3.99], ["Ge", -0.1, 2.66, 4.06]], "-1": [["Se", -1.6, -1.62, 1.19], ["Se", -1.6, 1.6, -1.22], ["Se", 1.58, 1.64, 1.2], ["Se", 1.65, -1.57, -1.19], ["Ge", -0.13, -2.94, 2.39], ["Ge", -2.93, 0.13, -2.41], ["Ge", 0.1, 2.94, 2.41], ["Ge", 2.95, -0.1, -2.4], ["Se", 1.39, -1.46, 3.5], ["Se", 1.47, 1.39, -3.54], ["Se", -1.39, 1.46, 3.54], ["Se", -1.48, -1.38, -3.54], ["Se", -4.36, -1.39, -1.25], ["Se", 1.38, -4.37, 1.22], ["Se", -1.4, 4.36, 1.23], ["Se", 1.44, 4.35, -1.27]]}}}, "notes": {"on all the methods": ["Charges from +1 to −2 were calculated, in a supercell of 48 atoms whose images lie 11.6 Å apart. There, at one mean-value k-point, away from Γ, VASP relaxed 44 defect structures with PBEsol, and then, with r²SCAN+rVV10, the best at each charge that the defect held. A relaxation stops, often at its first step in the second functional, once it is predicted to gain under 4 meV more in the first or 8 meV in the second (16 after its first step), and that gain is counted. One that runs out of steps may have up to 50 meV left. The size correction (after Kumagai and Oba) uses a static permittivity of 9.4 to 10.5 by axis. Of the structures in PBEsol, 28 began from random distortions, at charges of +1, 0 and −1, and eight of these came to no usable end. Where PBEsol left other forms near the best there, the lowest few were relaxed in r²SCAN+rVV10 too. Last, three in PBEsol began from the best structure of a nearby charge. That stage found no clearly lower state that is counted.", "This Sc has no valence electron left to give once the defect's charge is −1, so at +1 the further holes are on the host's atoms.", "Only the nearest neighbours are listed, so longer bonds may be left out.", "Every value leaves out spin–orbit coupling, which in r²SCAN+rVV10 narrows the host's gap by 0.06 eV (4%).", "The host was relaxed with its symmetry kept. On a coarser k-mesh that both codes took, VASP's gap with the supercell's PAW files differs from our DFT code's in HSE06 by +0.000 eV (+0.0%), and in DD-RSH-CAM by −0.019 eV (−0.7%).", "DD-RSH-CAM's share of exact exchange comes from the electronic permittivity in r²SCAN, and wasn't made self-consistent. Fitted to the screening in the random-phase approximation on r²SCAN's bands, its inverse range is 1.19 Å⁻¹.", "The search can still miss a lower structure. In 91 settled defects of a random sample, twelve further random starting structures at each charge that they held lowered the least energy at some Fermi level by over 0.1 eV in 11, in r²SCAN's first supercell. The median of those falls was 0.4 eV (17% of the gap), and the largest 1.9 eV. Counting unstable charges too, 27 of 424 states fell by over 0.1 eV. This record's values include no such further random structures.", "To scale any error here, 0.1 eV is 4.2% of this crystal's gap in HSE06. The tests and other runs of ours that the methods' notes cite mostly used earlier builds of the programs."], "on r²SCAN+rVV10": ["Aligned by the mean electrostatic potential, HSE06's valence-band top lies 0.28 eV below r²SCAN+rVV10's, and its conduction-band bottom 0.29 eV above r²SCAN+rVV10's, whose gap is 1.80 eV with the supercell's settings. Unless it is said below, a deep level stays put while those edges move, so its depth changes by that edge's shift.", "With r²SCAN+rVV10, VASP also relaxed the states that are stable or nearly so in a larger supercell, of 96 atoms whose images lie 15.1 Å apart, and corrected them likewise. That changed their energies by −0.13 eV at +1, 0.00 eV at 0 and −0.01 eV at −1. The results include those changes, while the structures are the first cell's. Any other charge takes the change of the nearest one that was repeated. Counting from the valence-band top, the first cell alone gave (+1/−1) at 0.38 eV.", "The level (+1/−1) takes more than one electron at once (negative U), and there the charge 0 lies 0.36 eV higher by a hydrogen-like estimate.", "At a charge of −1, it has 4 Se at 2.57 Å, where Ge had 4 Se at 2.37 Å. At a charge of +1, it has 6 Se at 2.57 to 2.92 Å, where Ge had 4 Se at 2.37 Å, and lies 1.8 Å off the site, and 2 Se atoms have moved 0.9 to 1.0 Å towards the defect's site, and two Se have formed a bond of 2.42 Å.", "At a charge of −1 at least one starting structure didn't settle, or moved atoms too far out for this cell, and is left out. Where Sc has a partly filled d or f shell, its levels are less sure, since r²SCAN misplaces such a shell.", "The chemical potentials rest on energies at 0 K in r²SCAN+rVV10, by our DFT code, of the elements, the host and any competing phases, each relaxed within its symmetry and searched for lower magnetic states in small cells. Those phases were picked from lists of known and predicted crystals by earlier calculations and learned potentials' estimates, so one may have been missed. Unmeasured cells that seem to be only the host with a little of the guest weren't counted."], "on HSE06": ["Our DFT code then relaxed the perfect cell and three of the defect's structures in HSE06, on the same lattice but without dispersion forces. The perfect cell's atoms moved by up to 0.02 Å, which gained 0.05 eV, and the defect's structures were given the same moves beforehand. The valence-band top and the gap of 2.44 eV are HSE06's by our DFT code for the crystal's own cell, whose atoms were relaxed likewise, but on a k-mesh and with its symmetry kept. That widened the gap by 0.07 eV.", "At each structure's end our DFT code searched for a lower electronic state, with the net spin free. The atoms were held in that search, so it can miss a state that is lower only once they have moved. For the states that count it found none more than 0.03 eV lower.", "With r²SCAN+rVV10, VASP also relaxed the states that are stable or nearly so in a larger supercell, of 96 atoms whose images lie 15.1 Å apart, and corrected them likewise. That changed their energies by −0.13 eV at +1, 0.00 eV at 0 and −0.01 eV at −1. HSE06 wasn't run in that cell, and its energies at those charges are given the same changes. Any other charge takes the change of the nearest one that was repeated.", "As the Fermi level rises through the gap, the defect's charge goes from +1 to −1. (+1/−1) lies 0.53 eV above the valence-band top and 1.92 eV below the conduction-band bottom. It takes more than one electron at once (negative U), and there the charge 0 lies 0.27 eV higher.", "Counting from the valence-band top, the study from r²SCAN+rVV10's energies, in HSE06's gap of 2.38 eV on r²SCAN's structure, has (+1/−1) at 0.44 eV.", "At a charge of −1, it has 4 Se at 2.55 Å, where Ge had 4 Se at 2.36 Å. At a charge of +1, it has 6 Se at 2.54 to 2.89 Å, where Ge had 4 Se at 2.36 Å, and lies 1.8 Å off the site, and 2 Se atoms have moved 0.9 Å towards the defect's site, and two Se have formed a bond of 2.38 Å.", "The defect's own relaxation in HSE06 gained 0.04 eV at +1, 0.10 eV at 0 and 0.02 eV at −1.", "The following capture's numbers are only for information, and aren't settled, since one of its two states isn't counted as stable. At a charge of 0 the defect can capture an electron from the conduction-band bottom, which frees 2.19 eV. The atoms then move, by 6.9 amu^½ Å in mass-weighted distance, and give 0.50 eV to phonons, so the emission peaks at 1.69 eV. Of that relaxation, 0.05 eV is the correction for the cell's size, mostly for the ions' polarisation beyond it. The motion and its forces are only those within the cell. By the forces that set off that motion, the phonons' mean energy is 23 meV, and so the Huang–Rhys factor is 22. That makes the band 0.25 eV wide at half its height in the cold, and 0.39 eV at 300 K. The two states' parabolas cross 1.4 eV up, which is the classical barrier to capture without light. Any error in HSE06's gap passes into these energies. This capture is at the level (0/−1), 0.25 eV above the valence-band top and 2.19 eV below the conduction-band bottom. That isn't among the levels above, since the state at a charge of 0 misses being stable by 0.27 eV where it comes nearest. In that state, with one unpaired electron and 71% of the atoms' spin on two Se, it has 4 Se at 2.53 to 2.69 Å, where Ge had 4 Se at 2.36 Å.", "At a charge of −1 at least one starting structure didn't settle, or moved atoms too far out for this cell, and is left out. Where Sc has a partly filled d or f shell, its levels are less sure, since its starting structures and spins come from semilocal functionals, and a hybrid too can misplace such a shell.", "HSE06 often makes so wide a gap too narrow, by a few tenths of an eV or, in the widest, by over 2 eV, so levels may lie further from one edge or both than is given, and one just inside the true gap may be missed."], "on DD-RSH-CAM": ["Our DFT code then relaxed the perfect cell and three of the defect's structures in DD-RSH-CAM, on the same lattice but without dispersion forces. The perfect cell's atoms moved by up to 0.02 Å, which gained 0.07 eV, and the defect's structures were given the same moves beforehand. The valence-band top and the gap of 2.85 eV are DD-RSH-CAM's by our DFT code for the crystal's own cell, whose atoms were relaxed likewise, but on a k-mesh and with its symmetry kept. That widened the gap by 0.09 eV. DD-RSH-CAM's share of exact exchange falls from 100% at short range to 14% at long range, which is the inverse of the crystal's electronic permittivity, and is half way between at 0.4 Å.", "At each structure's end our DFT code searched for a lower electronic state, with the net spin free. The atoms were held in that search, so it can miss a state that is lower only once they have moved. For the states that count it found none more than 0.03 eV lower.", "With r²SCAN+rVV10, VASP also relaxed the states that are stable or nearly so in a larger supercell, of 96 atoms whose images lie 15.1 Å apart, and corrected them likewise. That changed their energies by −0.13 eV at +1, 0.00 eV at 0 and −0.01 eV at −1. DD-RSH-CAM wasn't run in that cell, and its energies at those charges are given the same changes. Any other charge takes the change of the nearest one that was repeated.", "As the Fermi level rises through the gap, the defect's charge goes from +1 to −1. (+1/−1) lies 0.71 eV above the valence-band top and 2.14 eV below the conduction-band bottom. It takes more than one electron at once (negative U), and there the charge 0 lies 0.28 eV higher.", "Counting from the valence-band top, the study from r²SCAN+rVV10's energies, in HSE06's gap of 2.4 eV, has (+1/−1) at 0.44 eV. That puts (+1/−1) 1.94 eV below HSE06's conduction-band bottom.", "At a charge of −1, it has 4 Se at 2.55 Å, where Ge had 4 Se at 2.36 Å. At a charge of +1, it has 6 Se at 2.54 to 2.89 Å, where Ge had 4 Se at 2.36 Å, and lies 1.8 Å off the site, and 2 Se atoms have moved 0.9 Å towards the defect's site, and two Se have formed a bond of 2.36 Å.", "The defect's own relaxation in DD-RSH-CAM gained 0.03 eV at +1, 0.11 eV at 0 and 0.02 eV at −1.", "The following capture's numbers are only for information, and aren't settled, since one of its two states isn't counted as stable. At a charge of 0 the defect can capture an electron from the conduction-band bottom, which frees 2.42 eV. The atoms then move, by 7.1 amu^½ Å in mass-weighted distance, and give 0.57 eV to phonons, so the emission peaks at 1.85 eV. Of that relaxation, 0.05 eV is the correction for the cell's size, mostly for the ions' polarisation beyond it. The motion and its forces are only those within the cell. By the forces that set off that motion, the phonons' mean energy is 23 meV, and so the Huang–Rhys factor is 25. That makes the band 0.27 eV wide at half its height in the cold, and 0.42 eV at 300 K. The two states' parabolas cross 1.5 eV up, which is the classical barrier to capture without light. Any error in DD-RSH-CAM's gap passes into these energies. This capture is at the level (0/−1), 0.43 eV above the valence-band top and 2.42 eV below the conduction-band bottom. That isn't among the levels above, since the state at a charge of 0 misses being stable by 0.28 eV where it comes nearest. In that state, with one unpaired electron and 74% of the atoms' spin on two Se, it has 4 Se at 2.53 to 2.70 Å, where Ge had 4 Se at 2.36 Å.", "At a charge of −1 at least one starting structure didn't settle, or moved atoms too far out for this cell, and is left out. Where Sc has a partly filled d or f shell, its levels are less sure, since its starting structures and spins come from semilocal functionals, and a hybrid too can misplace such a shell."]}, "run_times": ["HSE06 single point, with a search for lower states, in our DFT code, 2 runs (48 atoms): 146 to 176 s each on 8 vCPUs (AMD EPYC, Intel Xeon).", "HSE06 relaxation, with a search for lower states, in our DFT code, 5 runs (48 atoms): 101 to 923 s each on 8 vCPUs (AMD EPYC, Intel Xeon).", "HSE06 band edges of the host in our DFT code (6 atoms): 10 s on 16 vCPUs (AMD EPYC).", "HSE06 relaxation of the host's own cell in our DFT code (6 atoms): 11 s on 8 vCPUs (AMD EPYC).", "HSE06 band edges of the host in our DFT code (6 atoms): 81 s on 8 vCPUs (Intel Xeon).", "DD-RSH-CAM single point, with a search for lower states, in our DFT code, 2 runs (48 atoms): 196 to 512 s each on 8 vCPUs (AMD EPYC, Intel Xeon).", "DD-RSH-CAM relaxation, with a search for lower states, in our DFT code, 5 runs (48 atoms): 168 to 1,123 s each on 8 vCPUs (AMD EPYC, Intel Xeon).", "DD-RSH-CAM band edges of the host in our DFT code (6 atoms): 13 s on 16 vCPUs (AMD EPYC).", "DD-RSH-CAM relaxation of the host's own cell in our DFT code (6 atoms): 17 s on 8 vCPUs (AMD EPYC).", "DD-RSH-CAM band edges of the host in our DFT code (6 atoms): 32 s on 8 vCPUs (Intel Xeon).", "HSE06 single point of a reference in our DFT code, 2 runs (2 atoms): 16 to 18 s each on 8 vCPUs (AMD EPYC).", "r²SCAN+rVV10 single point, with a search for lower states, in our DFT code, 3 runs (48 atoms): 44 to 48 s each on 8 vCPUs (AMD EPYC).", "r²SCAN+rVV10 single point of a reference in our DFT code, 2 runs (2 atoms): 3 to 8 s each on 8 vCPUs (AMD EPYC)."]}